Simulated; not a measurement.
{"formula": "BaGa2GeS6", "space_group": "C2/c", "property": "refractive index and optical absorption", "method": {"name": "r²SCAN+rVV10 by independent particles, moved to HSE06's gap, without excitons, local fields, phonons or spin–orbit coupling", "program": "dft", "known_error": "In our tests on 54 crystals with direct gaps over 1.2 eV, it missed the refractive index measured below the gap by 3% on average, while Abbe numbers were about a quarter too high, and absorption near the edge was often only half the measured."}, "notes": ["The onsets share the error of HSE06's gap. In our tests on 150 semiconductors to which it gave 1 to 4 eV, HSE06 missed the measured gap by 0.3 eV on average, and was up to about 1 eV too narrow in ionic ones.", "Coordinates of k are in the reciprocal axes of the conventional cell.", "The remaining notes are on the crystal's structure and ground state.", "The gap in r²SCAN+rVV10 is typically 20 to 30% too narrow, by our tests."], "values": {"refractive_index_at_long_wavelengths": 2.24, "electronic_permittivity": 5.01, "refractive_index_at_589_nm": 2.34, "refractive_index_at_589_nm_by_polarisation": {"along b": 2.3, "at 40° from c": 2.34, "at 17° from a": 2.37}, "birefringence_at_long_wavelengths": 0.074, "birefringence_at_589_nm": 0.078, "abbe_number": 17, "onset_of_direct_absorption_at_1_per_μm_eV": 3.54, "onset_above_band_gap_eV": 0.37, "onset_of_direct_absorption_at_10_per_μm_eV": 3.98, "direct_absorption_at_589_nm_per_μm": 0, "efficiency_of_an_ideal_solar_cell_0.5_μm_thick_by_direct_absorption_percent": 1.1}, "structure": {"cell": {"a": 11.71, "b": 13.627, "c": 6.941, "beta": 112.88}, "sites": [["Ba", "4e", 0, 0.1583, 0.25], ["Ga", "8f", 0.2493, 0.0791, 0.8603], ["Ge", "4e", 0, 0.7017, 0.25], ["S", "8f", 0.0498, 0.3813, 0.0462], ["S", "8f", 0.1618, 0.2274, 0.7145], ["S", "8f", 0.1643, 0.0244, 0.0784]], "relaxed_in": "r²SCAN+rVV10", "starting_structure": "a calculated one from the Alexandria database"}, "ground_state": {"method": "r²SCAN+rVV10", "program": "dft", "energy_above_hull_meV_per_atom": 94, "magnetic_order": "none"}, "notes_on_the_results": {"notes": ["Every transition is moved up by 0.74 eV, which makes the least direct gap 3.17 eV, as in HSE06. That is also its band gap.", "The transition across r²SCAN+rVV10's least direct gap, at the zone-boundary point k = (0, 1, 0), is forbidden or nearly so: its Kane energy 2|p|²/m is under 0.01 eV. The first transition at that point whose mean Kane energy is 1 eV or more lies 1.57 eV higher.", "Direct absorption that is under 1 per μm, but can still matter in a thick piece, begins at the least direct gap of 3.17 eV.", "Some polarisation reaches 1 per μm at 3.51 eV, and at 3.83 eV all of them do, a spread of 0.32 eV. The first polarisation lies along b and the last at 15° from c, 90° apart.", "Up to 10 eV, the mean ε₂, smoothed by 0.1 eV, has a peak of 8.1 at 7.1 eV.", "Sunlight (AM1.5G) offers 1.1 mA/cm² above the band gap of 3.17 eV, of which a film 500 nm thick on a mirror, with no reflection at its front, absorbs 0.4. With only the radiative loss of a perfect absorber with that gap, a film's efficiency would be 1.1%.", "The remaining notes are on the crystal's structure and ground state.", "The crystal lies 94 meV per atom above another structure of this formula, one from the Materials Project in space group P1."]}, "run_times": {"this_property": ["HSE06 single point with band energies (20 atoms, 24 k-points, bands at 3 k-points): 24 s on 32 vCPUs (AMD EPYC).", "r²SCAN+rVV10 single point with independent-particle optics (20 atoms, 36 k-points, 189 bands, k·p interpolation between the k-points): 36 s on 16 vCPUs (Intel Xeon).", "r²SCAN+rVV10 single point with independent-particle optics (20 atoms, 36 k-points, 1 k-point for the optics, 46 empty bands): 22 s on 16 vCPUs (AMD EPYC).", "Together these used 28 vCPU-minutes."]}}